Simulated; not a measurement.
{"formula": "LaHfIr2Al", "space_group": "I-4m2", "property": "optical response and colour of a metal", "method": {"name": "r²SCAN", "program": "dft", "known_error": "In our tests on 21 metals, its reflectance near 633 nm missed the measured one by 4 percentage points in the median, but by 19 to 28 in copper, TiN and AuAl₂, and in an earlier test by 38 in VN."}, "notes": ["The spectrum is that of independent particles, without local fields or spin–orbit coupling. The free electrons' damping isn't calculated, but taken as 0.1 eV. The transitions between bands are smeared by 0.1 eV, and their lifetimes, which would smooth peaks and dips, are left out.", "A reflectance is a flat surface's at normal incidence, and the colour is that of its mirror reflection in daylight. They and ε are means over polarisations. The film is free-standing and has that mean ε, and the sunlight is AM1.5G. The sphere is far smaller than the wavelength, and a value for a range is a mean over photon energy. The dip is the lowest clear local minimum from 390 to 750 nm, and its place is only rough.", "r²SCAN misplaces the f levels of La, so the transitions from or to them are unreliable.", "The lowest plasmon is taken as the first energy at which ε₁ rises through zero with an ε₂ under 2, or under 5 if that zero is sharp. The strongest peak of energy loss can lie far higher. Over 8 eV ε₁ often grazes zero, so the plasmon can be many eV wide, and another zero could have counted. Its energy hasn't been tested against measurement."], "values": {"unscreened_plasma_energy_of_free_electrons_eV": 3.76, "least_unscreened_plasma_energy_over_polarisations_eV": 3.09, "polarisation_of_plasmon_and_onset": "across c", "lowest_plasmon_eV": 14.32, "interband_onset_eV": null, "reflectance_percent": {"450 nm": 49, "550 nm": 48, "633 nm": 45, "650 nm": 46}, "permittivity_at_633_nm": {"ε1": 3.6, "ε2": 13}, "dip_in_reflectance": {"wavelength_nm": 610, "reflectance_percent": 43}, "interband_ε2": {"0.5 eV": 46, "0.75 eV": 54, "1 eV": 34, "1.25 eV": 21, "1.5 eV": 18, "2 eV": 13, "3 eV": 14, "5 eV": 8.9}, "colour_CIELAB": {"L*": 74, "a*": -3, "b*": -2, "C*": 4}, "sunlight_absorbed_by_an_opaque_piece_percent": 45, "daylight_through_a_10_nm_film_percent": 26, "width_of_hyperbolic_range_eV": 0.0, "absorption_of_a_small_sphere_in_water_um2_per_um3": {"400 to 700 nm": 14, "700 to 1350 nm": 6.5}, "mean_interband_ε2_from_800_to_2500_nm": 35}, "structure": {"cell": {"a": 4.192, "c": 11.733}, "sites": [["La", "2a", 0, 0, 0], ["Hf", "2c", 0, 0.5, 0.25], ["Ir", "4e", 0, 0, 0.3855], ["Al", "2d", 0, 0.5, 0.75]], "relaxed_in": "r²SCAN", "starting_structure": "a calculated one from the Alexandria database"}, "ground_state": {"method": "r²SCAN", "program": "dft", "energy_above_hull_meV_per_atom": 10, "magnetic_order": "none"}, "notes_on_the_results": {"notes": ["The free electrons' plasma energy is 3.76 eV (4.1 across c and 3.1 along c). The plasmon is given for light polarised across c, where the crystal conducts best. That polarisation's ε₁ first rises through zero at 1.93 eV, but with an ε₂ of 12 that is too damped to count as a plasmon. The lowest zero that is sharp, or has little loss, is the plasmon at 14.32 eV.", "Up to 8 eV, the mean ε₂ of the transitions between bands has a local peak of 20 at 2.4 eV. For light polarised across c, the ε₂ of the transitions between bands is already over 1 at 0.3 eV, the lowest energy that is looked at, so no onset is given. A clear window, in which it stays under 1 just above the plasmon, is looked for only where the plasmon lies under 5 eV.", "Between 0.5 and 5 eV, a small sphere of it in water absorbs with its most prominent peak at 1.96 eV, where its cross-section for each volume is 13 μm² per μm³ and ε is 0.69 + 12i for the polarisation that absorbs most. By 5 eV that cross-section has risen further, to 58. The sphere's plasmon needs ε₁ near −3.5 and a small ε₂.", "From 2.48 eV to 3.63 eV, ε₁ is negative for one polarisation and positive for another, and that is the widest of several such stretches. But to count as hyperbolic it has to be larger in size than ε₂ in both, and no such range is 0.05 eV wide. Within that stretch it comes nearest at 2.72 eV, where ε is 4.8 + 13i across c and −8.1 + 22i along c."]}, "run_times": {"this_property": ["r²SCAN single point with independent-particle optics (5 atoms, 576 k-points, 97 bands, k·p interpolation between the k-points): 63 s on 4 vCPUs (AMD EPYC)."]}}